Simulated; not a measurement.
{"formula": "MgTa2O6", "space_group": "Pbcn", "property": "point defect", "of": {"defect": "Mg vacancy"}, "method": {"name": "r²SCAN supercell at one k-point, searched from several starting structures in PBEsol, corrected for its size, and set against HSE06's band edges", "program": "VASP 6.6.1, with our DFT code for the band edges and the permittivity, and pydefect 0.10.1 for the correction"}, "notes": ["Charges from +4 to −2 were calculated, in a supercell of 144 atoms whose images lie 11.4 Å apart. There, at one mean-value k-point, away from Γ, VASP relaxed 55 defect structures with PBEsol, and then, with r²SCAN, the best at each charge that the defect held. A relaxation stops, often at its first step in the second functional, once it is predicted to gain under 4 meV more in the first or 8 meV in the second, and that gain is counted. One that runs out of steps may have up to 50 meV left. The size correction (after Kumagai and Oba) uses a static permittivity of 12 to 24 by axis.", "The band edges are HSE06's, by our DFT code, 5.8 eV apart. Aligned by the mean electrostatic potential, HSE06's valence-band top lies 0.75 eV below r²SCAN's, and its conduction-band bottom 0.36 eV above r²SCAN's, whose gap is 4.66 eV with the supercell's settings. These values leave out spin–orbit coupling, which narrows the ground state's gap by 0.03 eV. Unless it is said below, a deep level stays put while those edges move, so its depth changes by that edge's shift.", "Only the nearest neighbours are listed, so longer bonds may be left out.", "The remaining notes are on the crystal's structure and ground state.", "In a wide-gap oxide of Ti, V, Nb, Ta, Mo or W, the gap in r²SCAN is typically 0 to 15% below the measured edge of absorption, by our tests."], "caution": "Some of these results are doubtful; see the notes after them.", "values": {"stable_charges": null, "transition_levels": null, "formation_energy_with_fermi_level_at_valence_band_top_eV": null, "formation_energy_with_fermi_level_in_mid_gap_eV": null}, "structure": {"cell": {"a": 14.19, "b": 5.713, "c": 5.038}, "sites": [["Mg", "4c", 0, 0.1606, 0.25], ["Ta", "8d", 0.1598, 0.3215, 0.7424], ["O", "8d", 0.0793, 0.1155, 0.5902], ["O", "8d", 0.0962, 0.3952, 0.0712], ["O", "8d", 0.2442, 0.3745, 0.4176]], "relaxed_in": "r²SCAN", "starting_structure": "a guess, made by putting other elements into another crystal's structure, and relaxing or resizing it with learned potentials"}, "ground_state": {"method": "r²SCAN", "program": "our DFT code", "energy_above_hull_meV_per_atom": 0, "magnetic_order": "none"}, "notes_on_the_results": {"notes": ["The defect's levels aren't settled, since at a charge of +3 a run didn't finish or didn't settle.", "The study goes on without counting those runs of the defect, so none of the numbers below is settled. As the Fermi level rises through the gap, the defect's charge goes from +4 to +3, then +2, then +1, then −2. (+4/+3) lies 0.77 eV above the valence-band top and 4.99 eV below the conduction-band bottom. (+3/+2) lies 0.89 eV above the valence-band top and 4.86 eV below the conduction-band bottom. (+2/+1) lies 1.00 eV above the valence-band top and 4.76 eV below the conduction-band bottom. (+1/−2) lies 1.41 eV above the valence-band top and 4.35 eV below the conduction-band bottom. It takes more than one electron at once (negative U), and there the charge 0 lies 0.00 eV higher and −1 lies 0.24 eV higher with its hole self-trapped (and its self-interaction taken out).", "At a charge of −2, its 6 nearest O (at first 2.07 to 2.11 Å away) move about 0.15 Å outwards. At a charge of +1, with one unpaired electron and 86% of the atoms' spin on two O, its 6 nearest O (at first 2.07 to 2.11 Å away) move by up to 0.2 Å outwards and 0.1 Å inwards, and two O have formed a bond of 1.34 Å. At a charge of +2, one O atom nearby moves 1.8 Å, and then has 2 O at 1.46 Å. At a charge of +3, with one unpaired electron and 55% of the atoms' spin on two O, one O atom nearby moves 2.0 Å, into the empty site, and then has 2 O at 1.41 Å. At a charge of +4, one O atom nearby moves 1.9 Å, into the empty site, and then has 2 O at 1.45 Å, while one other O atom moves 1.2 Å, and 4 atoms have between them formed 3 O–O bonds of 1.45 Å.", "Formation energy, not settled: 1.84 eV with the Fermi level in mid-gap (0.71 eV at the valence-band top and −3.92 eV at the conduction-band bottom), under the conditions of growth that favour the defect most, with a chemical potential, counted from the element at 0 K, of −5.53 eV for Mg, in equilibrium with O₂ gas at 1000 K and 1 bar and solid Ta₂O₅ (structure by analogy). Under the conditions that favour it least, it costs 3.91 eV more. Where the energy is below zero, the defect would form until it had moved the Fermi level.", "At a charge of +1 the defect can capture an electron from the conduction-band bottom, which frees 4.35 eV. Its luminescence isn't settled, since its levels aren't, so these numbers are only for information. The atoms then move, by 4.1 amu^½ Å in mass-weighted distance, and give 1.47 eV to phonons, so the emission peaks at 2.88 eV. Of that relaxation, 0.26 eV is the correction for the cell's size, mostly for the ions' polarisation beyond it. The motion and its forces are only those within the cell. By the forces that set off that motion, the phonons' mean energy is 78 meV, and so the Huang–Rhys factor is 19. That makes the band 0.80 eV wide at half its height in the cold, and 0.84 eV at 300 K. The two states' parabolas cross 1.4 eV up, which is the classical barrier to capture without light. Any error in HSE06's gap passes into these energies. This capture is at the level (+1/0), 1.41 eV above the valence-band top and 4.35 eV below the conduction-band bottom. That isn't among the levels above, since the state at a charge of 0 misses being stable by 0.00 eV where it comes nearest. In that state, its 6 nearest O (at first 2.07 to 2.11 Å away) move by up to 0.2 Å outwards and 0.1 Å inwards, and two O have formed a bond of 1.46 Å.", "At a charge of +3 at least one starting structure didn't settle, or rearranged the whole cell, and is left out. At a charge of 0 or above, the vacancy's holes can bond the anions around it in many ways. So further starting structures brought those anions together, or moved one towards the empty site. The most promising new structures, if any, were also relaxed in r²SCAN, and count where it finds them clearly lower. A still lower one isn't ruled out."], "on_the_method": {"known_error": "This sort of defect wasn't checked systematically, but donors' levels deeper than 0.1 eV were 0.4 eV from measured ones on average, and anion vacancies' 0.6 eV; formation energies were 0.5 eV off for Schottky and Frenkel pairs, nearly all in halides, and a like calculation of neutral oxygen vacancies was 0.8 eV off."}}, "run_times": {"this_property": ["Our DFT code, r²SCAN single point (36 atoms, 24 k-points): 12 s on 4 vCPUs (Intel Xeon).", "Our DFT code, HSE06 single point with band energies (36 atoms, 18 k-points, bands at 2 k-points): 74 s on 16 vCPUs (AMD EPYC).", "Our DFT code, r²SCAN single point with band energies (36 atoms, 50 k-points, bands at 4 k-points): 5 s on 16 vCPUs (AMD EPYC).", "Our DFT code, r²SCAN DFPT Γ-point phonons, permittivity and Born charges with their ground state (36 atoms, 24 k-points, further k-points of its own for the field's response): 77 s on 16 vCPUs (AMD EPYC).", "pydefect, finite-size charge corrections, 55 runs: 2 to 8 s each on 4 vCPUs, summing to 2.6 min.", "Its runs, timed or not, include those on the perfect crystal, and any on an element, but not those behind its hull of competing phases."]}}